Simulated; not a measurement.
{"formula": "GaSn4", "space_group": "C2/m", "property": "Bader charges", "method": {"name": "r²SCAN, with Bader's analysis of the density", "program": "our DFT code", "known_error": "In our tests on over 100 crystals, our DFT code's and VASP's mean charges of an element differed by 0.01 e in the median, and by about 0.3 e at most, in perchlorates, where our DFT code's match a calculation with all the electrons."}, "notes": ["Sites are numbered by element in the order of the structure's list, and are given only where an element's atoms differ by 0.05 e or more.", "A Bader charge is not an oxidation state: in a salt it's usually smaller, and in an alloy it also counts how the atoms share the space.", "Our own script averages the atoms' charges, and gives any maximum of the density on a bond between two like atoms of a non-metal or metalloid to those atoms.", "Electrons between the atoms, as in an electride, count as an atom's unless the density has a maximum there.", "The values leave out spin–orbit coupling.", "The remaining notes are on the crystal's structure and ground state.", "r²SCAN puts grey tin, the reference for Sn, about 0.1 eV per atom too far below white tin, the metal (against the real difference in Mehl et al., arXiv:2010.07168). So a metal's formation energy can be about 0.1 eV too high for each Sn atom, as our fit to measured intermetallics also finds, with a wide scatter. That changes its energy above the hull only where elemental Sn is a competing phase."], "caution": "The crystal's structure or ground state is in some doubt; see the notes after the results.", "structure": {"cell": {"a": 9.032, "b": 8.463, "c": 8.233, "beta": 124.34}, "sites": [["Ga", "4g", 0, 0.1611, 0], ["Sn", "4i", 0.206, 0, 0.4293], ["Sn", "4i", 0.2965, 0, 0.8645], ["Sn", "8j", 0.0734, 0.3067, 0.7219]], "relaxed_in": "r²SCAN", "starting_structure": "a calculated one from the Alexandria database"}, "values": {"mean_charges_e": {"Ga": -0.01, "Sn": 0.0}, "charges_of_unlike_sites_e": {"Sn1": 0.05, "Sn2": 0.04, "Sn3": -0.04}, "mean_basin_volumes_Å3": {"Ga": 20.6, "Sn": 27.3}}, "ground_state": {"method": "r²SCAN", "program": "our DFT code", "energy_above_hull_meV_per_atom": 227, "magnetic_order": "none"}, "notes_on_the_results": {"notes": ["The remaining notes are on the crystal's structure and ground state.", "Started from a learned potential's guess instead, DFT relaxes the crystal into another form, with space group C2/m and 26.23 Å³ per atom, which is 17 meV per atom lower, and which the energy above the hull doesn't count."]}, "run_times": {"this_property": ["Our DFT code, r²SCAN single point with Bader charges (10 atoms, 360 k-points): 15 s on 16 vCPUs (AMD EPYC)."]}}